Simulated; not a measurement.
{"formula": "NaTl3Sb2Te6", "space_group": "C2/m", "property": "plasma frequency and Fermi velocity", "method": {"name": "r²SCAN+rVV10", "program": "The DFT code and BoltzTraP2 26.3.1", "known_error": "In our tests on 28 metals, its plasma frequencies missed the measured ones by 13% in the median and were mostly too high, most of all in the magnets Fe and FeSn, at 1.7 and 2.6 times the measured."}, "notes": ["BoltzTraP2 interpolated the bands from 3312 irreducible k-points. The sums over the Fermi surface are at 300 K, without spin–orbit coupling. The plasma frequency is Drude's, unscreened. All electrons are taken to have one mean free path λ, which isn't calculated. Correlations that make electrons heavier are left out."], "values": {"plasma_frequency_eV": 2.45, "rms_fermi_velocity_1e5_m_per_s": 4.03, "resistivity_times_mean_free_path_1e-16_ohm_m2": 35.6, "lowest_plasma_frequency_eV": 2.1, "highest_plasma_frequency_eV": 2.82, "resistivity_times_mean_free_path_along_best_axis_1e-16_ohm_m2": 26.9, "resistivity_times_mean_free_path_along_worst_axis_1e-16_ohm_m2": 48.5}, "structure": {"cell": {"a": 7.703, "b": 13.396, "c": 7.854, "beta": 109.59}, "sites": [["Na", "2a", 0, 0, 0], ["Tl", "2d", 0, 0.5, 0.5], ["Tl", "4h", 0, 0.1596, 0.5], ["Sb", "4g", 0, 0.3309, 0], ["Te", "4i", 0.2666, 0, 0.7742], ["Te", "8j", 0.2465, 0.3281, 0.763]], "relaxed_in": "r²SCAN+rVV10", "starting_structure": "a calculated one from the Alexandria database"}, "ground_state": {"method": "r²SCAN+rVV10", "program": "dft", "energy_above_hull_meV_per_atom": 38, "magnetic_order": "none"}, "notes_on_the_results": {"notes": ["The plasma frequency is 2.82 eV at 13° from [101], 2.38 along b and 2.10 at 14° from [10−1], with a root mean square of 2.45. On their own k-mesh, these sums have 0.45 states per eV and atom at the Fermi level.", "The resistivity times λ is 26.9 × 10⁻¹⁶ Ω m² at 12° from [101], 37.6 along b and 48.5 at 13° from [10−1], with a harmonic mean of 35.6."]}, "run_times": {"this_property": ["r²SCAN+rVV10 single point with band energies, 10 runs (12 atoms, 5×5×5 k-mesh): from 16 s (bands at 68 k-points) to 1.8 min (bands at 1,656 k-points) on 16 vCPUs (Intel Xeon), summing to 10 min.", "BoltzTraP2, band interpolation and Boltzmann transport, 4 runs (12 atoms, 5 bands): from 2 s (68 irreducible k-points) to 7 s (1,233 irreducible k-points) on 4 vCPUs (Intel Xeon), summing to 14 s.", "BoltzTraP2, band interpolation and Boltzmann transport (12 atoms, 5 bands, 3,312 irreducible k-points): 22 s on 32 vCPUs (AMD EPYC).", "Together these used 2.9 vCPU-hours."]}}